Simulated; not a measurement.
{"formula": "Hg3Nb2(SO4)F10", "space_group": "Fdd2", "property": "Bader charges", "method": {"name": "r²SCAN+rVV10, with Bader's analysis of the density", "program": "our DFT code", "known_error": "In our tests on over 100 crystals, our DFT code's and VASP's mean charges of an element differed by 0.01 e in the median, and by about 0.3 e at most, in perchlorates, where our DFT code's match a calculation with all the electrons."}, "notes": ["Sites are numbered by element in the order of the structure's list, and are given only where an element's atoms differ by 0.05 e or more.", "A Bader charge is not an oxidation state: in a salt it's usually smaller, and in an alloy it also counts how the atoms share the space.", "Our own script averages the atoms' charges, and gives any maximum of the density on a bond between two like atoms of a non-metal or metalloid to those atoms.", "The values leave out spin–orbit coupling.", "The remaining notes are on the crystal's structure and ground state.", "The gap of a halide in r²SCAN+rVV10 is typically 25 to 35% too narrow, by our tests."], "values": {"mean_charges_e": {"Hg": 0.58, "Nb": 3.13, "S": 4.12, "O": -1.37, "F": -0.66}, "charges_of_unlike_sites_e": {"Hg1": 0.52, "Hg2": 0.61}, "mean_basin_volumes_Å3": {"Hg": 25.8, "Nb": 8.6, "S": 3.4, "O": 15.0, "F": 15.3}}, "structure": {"cell": {"a": 15.738, "b": 17.986, "c": 8.795}, "sites": [["Hg", "8a", 0, 0, 0], ["Hg", "16b", 0.1141, 0.1005, 0.961], ["Nb", "16b", 0.0572, 0.3051, 0.73], ["S", "8a", 0, 0, 0.5861], ["O", "16b", 0.041, 0.4445, 0.182], ["O", "16b", 0.0628, 0.0366, 0.4827], ["F", "16b", 0.0442, 0.1998, 0.7339], ["F", "16b", 0.0613, 0.1847, 0.2284], ["F", "16b", 0.064, 0.3047, 0.9458], ["F", "16b", 0.0665, 0.3076, 0.5165], ["F", "16b", 0.0742, 0.409, 0.7352]], "relaxed_in": "r²SCAN+rVV10", "starting_structure": "a calculated one from the Materials Project"}, "ground_state": {"method": "r²SCAN+rVV10", "program": "our DFT code", "energy_above_hull_meV_per_atom": 0, "magnetic_order": "none"}, "run_times": {"this_property": ["Our DFT code, r²SCAN+rVV10 single point with Bader charges (40 atoms, 96 k-points): 60 s on 16 vCPUs (AMD EPYC)."]}}